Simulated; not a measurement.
{"formula": "Li2Zr2Ir2SnGe", "space_group": "P-4m2", "property": "effective masses", "method": {"name": "r²SCAN without spin–orbit coupling or phonons, as the bare bands' conductivity masses, averaged over each edge's carriers at 300 K", "program": "The DFT code and BoltzTraP2 26.3.1", "known_error": "In our tests against HSE06 with spin–orbit coupling, r²SCAN's mean masses were 8% off for the electrons of 12 semiconductors and 13% off for the holes of nine, which were mostly too light."}, "notes": ["A carrier's mass is the harmonic mean over directions.", "The distance to the next band is the least at one k-point, among the states within 0.1 eV of the edge.", "The remaining notes are on the crystal's structure and ground state.", "In an intermetallic compound, boride, carbide or silicide of a transition metal, the gap in r²SCAN can be too wide as well as too narrow."], "caution": "Some of these results are doubtful; see the notes after them.", "values": {"electron_mass_mₑ": 1.8, "electron_masses_by_direction_mₑ": {"in the ab plane": 1.6, "along c": 2.9}, "electron_density_of_states_mass_mₑ": 3.7, "effective_density_of_conduction_states_at_300_K_per_cm3": 1.8e+20, "conduction_bottom_at": "M", "distance_to_the_next_conduction_band_eV": 0.0, "hole_mass_mₑ": 0.79, "hole_masses_by_direction_mₑ": {"in the ab plane": 0.88, "along c": 0.65}, "hole_density_of_states_mass_mₑ": 1.6, "effective_density_of_valence_states_at_300_K_per_cm3": 5e+19, "valence_top_at": "R", "distance_to_the_next_valence_band_eV": 0.0}, "structure": {"cell": {"a": 4.491, "c": 6.372}, "sites": [["Li", "2g", 0, 0.5, 0.2659], ["Zr", "1a", 0, 0, 0], ["Zr", "1c", 0.5, 0.5, 0.5], ["Ir", "2g", 0, 0.5, 0.7419], ["Sn", "1b", 0.5, 0.5, 0], ["Ge", "1d", 0, 0, 0.5]], "relaxed_in": "r²SCAN", "starting_structure": "a calculated one from the Open Quantum Materials Database"}, "ground_state": {"method": "r²SCAN", "program": "dft", "energy_above_hull_meV_per_atom": 0, "magnetic_order": "none"}, "notes_on_the_results": {"notes": ["HSE06 puts the conduction bottom at Z, so the electrons' masses may differ from these."]}, "run_times": {"this_property": ["r²SCAN single point with band energies, 2 runs (8 atoms, 64 k-points): 16 s (bands at 50 k-points) and 29 s (bands at 154 k-points) on 4 vCPUs (Intel Xeon).", "r²SCAN single point with band energies, 4 runs (8 atoms, 64 k-points): from 12 s (bands at 320 k-points) to 16 s (bands at 253 k-points) on 16 vCPUs (Intel Xeon), summing to 58 s.", "BoltzTraP2, band interpolation and Boltzmann transport (8 atoms, 8 bands, 687 irreducible k-points): 33 s on 4 vCPUs (AMD EPYC).", "Together these used 21 vCPU-minutes."]}}